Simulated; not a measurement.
{"material": "amorphous SiO₂/largely crystalline HfO₂ with an oxide layer of 75% Ga and 25% Nd", "family": "dipole layers between amorphous silica and largely crystalline hafnia", "design": {"dopant": "Ga", "codopant": "Nd", "share": 25}, "added_cations_1e14_per_cm2": {"Ga": 5.44, "Nd": 1.81}, "method": "Learned potentials made this structure. NEP89 quenched the two films, and PET-MAD relaxed them, and then, with every mass set to 25 u, melted the middle of the stack at 5000 K, held it at 3200 K for 4.5 ps, cooled it to 1400 K in 9 ps and then to 100 K, and relaxed it. r²SCAN in our DFT code at 500 eV (PAW, Γ point, dipole correction) then relaxed it for up to 12 steps, towards 0.12 eV/Å. Atoms tagged 0 stayed where the potentials put them, and those tagged 2 moved as one body. The undoped stacks' and crystalline oxides' values were calculated beforehand in our DFT code, with the same PAW files. A threshold shift is the vacuum step of a blank, which is the same stack with a layer of HfO₂, less this stack's. The learned potential is poor for open 4f shells, so it melted La in place of Nd, and only the DFT relaxation tells the two apart. There Nd is trivalent, with its 4f electrons held in the core, so their levels are left out of the gap.", "check_against_measurements": "This method missed its check: for six elements, differences between mean shifts were 0.32 V off, where 0.25 was allowed and predicting no change gives 0.44. That supports a large change's direction, and not its size. The other quantities are unchecked. No measured shift was compared for Ga. No measured shift was compared for Nd.", "limits": "There is no silicon channel, gate metal or fixed charge, and the layer was put at the interface by hand. The potentials have no explicit long-range electrostatics. PET-MAD's energies favour large dipoles more than r²SCAN's do, so it probably exaggerates differences between layers. The slab's free faces can set its gap. The melt's height is fixed by an assumed volume for each oxide, which the added thickness mostly repeats.", "note": "This is one small glass. Its step scatters from glass to glass by 0.6 to 1.2 V, depending on the layer, so only the mean of many is a prediction. A state's shares are as our DFT code divides it among the atoms, and another division would give other shares.", "caution": "Some of these results are doubtful; see the notes after them.", "zero_of_the_shifts": "The blank only adds HfO₂ to HfO₂, which should shift nothing, yet its vacuum step lies 0.26 ± 0.05 V from that of the stack with no layer, for an unknown cause. So the zero of these shifts is unsure by about that much, and those from the blank were mostly more negative than the measured ones. This layer's mean shift is negative from the blank and positive from the stack with no layer, so the calculation doesn't show which way it moves a threshold.", "threshold_shift_of_all_cells_V": {"mean": -0.177, "standard_error": 0.075, "cells": 128, "mean_from_the_stack_with_no_layer": 0.088}, "r2SCAN": {"vacuum_step_hafnia_less_silica_eV": -0.696, "slab_gap_eV": 3.49, "highest_filled_state_shares": {"Si": 0.0, "O": 0.95, "Hf": 0.04, "Ga": 0.01, "Nd": 0.01}, "lowest_empty_state_shares": {"Si": 0.05, "O": 0.57, "Hf": 0.06, "Ga": 0.29, "Nd": 0.03}, "threshold_shift_V": -1.222, "largest_force_left_eV_per_angstrom": 0.097, "dopants": {"Ga": {"effective_coordination_number": 4.08, "oxygen_bond_angstrom": 1.862, "share_of_its_oxygens_on_Si": 0.37, "share_of_its_oxygens_on_Hf": 0.47}, "Nd": {"effective_coordination_number": 5.69, "oxygen_bond_angstrom": 2.352, "share_of_its_oxygens_on_Si": 0.25, "share_of_its_oxygens_on_Hf": 0.75}}, "Si_O_Si_bridges": 44, "oxygens_on_one_Si": 8, "O_O_bonds": 0}, "structure_from_the_learned_potentials": {"cell_angstrom": [10.5, 10.5, 29.0], "elements": "Si Si O O Si O Si O O O O O Si O O O Si O O O O Si O O Si O O O O O Si O O O O O O Si O O Si O O O Si O O O O O O Si O Si O O O Si O Si Si O Si Si Si Si Si O Si O Si O O O O Hf O Hf O O Hf O O Hf Hf Hf O Hf Hf O Hf O O O O O O O O Hf Hf O O O Hf Hf O Hf O O O O O Hf O O Hf Hf O O O Hf O O O O O Hf O O O Hf Hf O O O O Hf Hf Hf O O O O O O O O Ga Ga O Nd O Nd O Ga O Ga O O Ga Ga O O", "tags": "11101100101010010100111100111001100011101110011100100000011110100000011022212222111112112111122221212221221222112112221111211121112221221121212111111111111111111111", "positions_angstrom": [[0.55, 7.824, 11.028], [1.895, 5.06, 10.332], [9.715, 7.624, 10.107], [8.092, 8.083, 7.899], [0.281, 3.105, 9.122], [7.215, 10.122, 14.439], [3.524, 4.917, 7.925], [3.116, 3.634, 6.98], [1.098, 9.364, 10.849], [4.098, 6.416, 5.433], [1.661, 7.472, 19.765], [0.769, 2.7, 6.004], [1.98, 10.473, 11.736], [2.774, 8.664, 6.403], [2.64, 6.227, 7.566], [7.744, 1.55, 9.812], [5.498, 5.743, 6.065], [0.669, 4.67, 9.345], [1.29, 6.825, 5.477], [4.812, 10.078, 5.997], [4.762, 9.296, 10.557], [9.001, 3.242, 14.038], [1.753, 6.657, 10.708], [5.161, 1.492, 9.477], [6.309, 0.128, 6.191], [5.06, 5.32, 7.572], [8.075, 6.14, 11.773], [9.194, 4.286, 15.27], [3.288, 4.748, 9.53], [6.863, 2.955, 7.634], [2.055, 2.389, 6.96], [7.166, 9.763, 10.988], [2.682, 9.634, 12.897], [10.346, 6.828, 7.818], [1.585, 2.335, 8.518], [8.13, 5.674, 8.912], [3.039, 0.692, 10.737], [7.476, 0.85, 11.274], [6.344, 1.871, 11.913], [6.619, 6.899, 6.009], [0.724, 2.771, 11.926], [10.352, 2.534, 10.559], [6.374, 7.173, 10.152], [3.594, 10.123, 8.432], [2.75, 7.057, 6.172], [1.794, 3.998, 11.587], [6.577, 4.335, 10.734], [1.569, 0.455, 19.759], [6.418, 1.572, 5.432], [9.166, 7.465, 5.577], [7.745, 3.682, 13.122], [3.431, 10.082, 6.826], [10.021, 4.987, 6.067], [7.791, 7.989, 6.292], [2.642, 0.963, 6.462], [6.151, 4.342, 5.458], [6.517, 0.387, 7.776], [6.117, 8.531, 11.039], [0.375, 7.538, 12.589], [4.217, 0.179, 9.793], [6.436, 3.487, 12.165], [9.66, 3.036, 7.987], [7.278, 5.786, 10.395], [9.029, 7.041, 8.738], [10.364, 6.546, 6.207], [6.956, 3.012, 6.001], [6.589, 1.735, 8.662], [8.534, 3.008, 5.605], [9.867, 3.431, 6.412], [8.794, 1.79, 14.728], [8.614, 0.322, 14.013], [7.341, 9.453, 5.739], [5.888, 7.449, 23.562], [8.28, 9.198, 21.555], [3.08, 0.448, 23.509], [5.206, 4.008, 18.092], [5.559, 2.199, 21.751], [9.697, 0.445, 22.04], [5.887, 0.449, 23.562], [3.031, 9.199, 21.553], [2.682, 9.292, 16.028], [9.277, 9.525, 17.777], [1.56, 3.968, 19.472], [2.573, 2.236, 19.518], [3.135, 2.134, 16.194], [7.032, 9.198, 23.139], [1.509, 5.878, 17.536], [8.202, 2.079, 19.433], [4.446, 7.448, 22.035], [6.333, 9.212, 17.396], [2.624, 9.146, 19.448], [9.388, 1.985, 17.862], [6.69, 5.926, 14.814], [5.559, 5.698, 21.75], [3.03, 2.2, 21.553], [0.638, 0.445, 23.565], [3.03, 5.702, 21.553], [7.004, 0.31, 19.51], [8.328, 3.949, 23.514], [8.241, 5.936, 19.355], [1.784, 5.696, 23.14], [5.887, 3.95, 23.564], [0.308, 9.197, 21.752], [4.227, 7.405, 19.872], [7.033, 5.698, 23.14], [1.783, 2.196, 23.14], [4.918, 0.731, 16.283], [7.032, 2.197, 23.14], [0.638, 3.946, 23.568], [3.079, 3.948, 23.508], [8.838, 7.224, 14.515], [1.566, 1.916, 17.616], [8.28, 2.199, 21.556], [5.355, 7.456, 18.237], [6.506, 2.479, 18.39], [3.08, 7.449, 23.511], [9.696, 7.446, 22.04], [4.447, 3.949, 22.036], [3.881, 8.908, 17.812], [8.986, 4.013, 19.727], [6.47, 5.516, 18.309], [2.57, 5.796, 19.386], [0.308, 5.696, 21.753], [1.245, 1.302, 12.34], [1.595, 7.94, 15.035], [9.398, 7.466, 19.923], [0.307, 2.197, 21.755], [5.436, 0.554, 18.28], [4.178, 4.02, 19.855], [1.5, 9.467, 17.666], [0.64, 7.446, 23.565], [1.784, 9.195, 23.139], [9.696, 3.946, 22.041], [6.92, 7.629, 19.457], [8.329, 7.449, 23.515], [8.329, 0.447, 23.513], [4.176, 0.34, 19.835], [8.25, 9.172, 19.37], [4.447, 0.45, 22.037], [0.156, 0.385, 18.202], [5.558, 9.199, 21.749], [9.484, 0.444, 19.947], [8.28, 5.7, 21.555], [4.009, 5.812, 17.722], [4.852, 3.662, 16.084], [5.982, 7.933, 12.585], [2.332, 0.578, 15.366], [3.986, 2.21, 18.064], [2.718, 5.515, 16.227], [5.186, 4.788, 14.661], [10.336, 3.321, 13.141], [0.126, 3.965, 17.367], [9.892, 9.92, 14.345], [3.43, 7.614, 13.16], [4.441, 8.697, 15.084], [10.433, 8.214, 14.22], [8.634, 0.738, 12.398], [5.865, 9.772, 15.579], [8.937, 5.89, 17.443], [3.714, 5.922, 14.767], [8.37, 5.879, 15.726], [7.415, 6.892, 13.292], [5.189, 4.095, 12.988], [2.1, 3.801, 15.818]]}, "structure_after_r2SCAN": {"cell_angstrom": [10.5, 10.5, 29.0], "elements": "Si Si O O Si O Si O O O O O Si O O O Si O O O O Si O O Si O O O O O Si O O O O O O Si O O Si O O O Si O O O O O O Si O Si O O O Si O Si Si O Si Si Si Si Si O Si O Si O O O O Hf O Hf O O Hf O O Hf Hf Hf O Hf Hf O Hf O O O O O O O O Hf Hf O O O Hf Hf O Hf O O O O O Hf O O Hf Hf O O O Hf O O O O O Hf O O O Hf Hf O O O O Hf Hf Hf O O O O O O O O Ga Ga O Nd O Nd O Ga O Ga O O Ga Ga O O", "tags": "11101100101010010100111100111001100011101110011100100000011110100000011022212222111112112111122221212221221222112112221111211121112221221121212111111111111111111111", "positions_angstrom": [[0.551, 7.829, 11.029], [1.904, 5.096, 10.314], [9.728, 7.664, 10.082], [8.092, 8.083, 7.899], [0.289, 3.145, 9.103], [7.206, 10.186, 14.23], [3.524, 4.917, 7.925], [3.116, 3.634, 6.98], [1.158, 9.361, 10.912], [4.098, 6.416, 5.433], [1.262, 8.001, 19.301], [0.769, 2.7, 6.004], [1.903, 10.555, 11.805], [2.774, 8.664, 6.403], [2.64, 6.227, 7.566], [7.771, 1.574, 9.762], [5.498, 5.743, 6.065], [0.712, 4.705, 9.284], [1.29, 6.825, 5.477], [4.812, 10.078, 5.997], [4.721, 9.312, 10.552], [8.884, 3.315, 13.939], [1.765, 6.694, 10.685], [5.143, 1.499, 9.461], [6.309, 0.128, 6.191], [5.06, 5.32, 7.572], [8.013, 6.145, 11.652], [8.922, 4.402, 15.135], [3.308, 4.77, 9.534], [6.863, 2.955, 7.634], [2.055, 2.389, 6.96], [7.18, 9.763, 10.803], [2.472, 9.814, 13.116], [10.346, 6.828, 7.818], [1.585, 2.335, 8.518], [8.13, 5.674, 8.912], [3.043, 0.684, 10.821], [7.492, 0.833, 11.192], [6.318, 1.804, 11.828], [6.619, 6.899, 6.009], [0.638, 2.873, 11.897], [10.282, 2.637, 10.529], [6.295, 7.158, 10.034], [3.594, 10.123, 8.432], [2.75, 7.057, 6.172], [1.76, 4.04, 11.559], [6.522, 4.301, 10.602], [1.13, 0.899, 19.311], [6.418, 1.572, 5.432], [9.166, 7.465, 5.577], [7.651, 3.673, 12.967], [3.431, 10.082, 6.826], [10.021, 4.987, 6.067], [7.791, 7.989, 6.292], [2.642, 0.963, 6.462], [6.151, 4.342, 5.458], [6.517, 0.387, 7.776], [6.122, 8.55, 10.88], [0.29, 7.522, 12.562], [4.176, 0.211, 9.802], [6.352, 3.439, 12.026], [9.66, 3.036, 7.987], [7.204, 5.761, 10.307], [9.029, 7.041, 8.738], [10.364, 6.546, 6.207], [6.956, 3.012, 6.001], [6.589, 1.735, 8.662], [8.534, 3.008, 5.605], [9.867, 3.431, 6.412], [8.776, 1.834, 14.591], [8.638, 0.36, 13.892], [7.341, 9.453, 5.739], [5.435, 7.924, 23.136], [7.827, 9.673, 21.129], [2.627, 0.923, 23.084], [4.819, 4.478, 17.681], [5.106, 2.674, 21.325], [9.244, 0.92, 21.614], [5.434, 0.924, 23.137], [2.578, 9.675, 21.127], [2.571, 9.87, 15.54], [8.949, 9.921, 17.346], [1.209, 4.417, 19.121], [2.188, 2.656, 19.099], [2.683, 2.77, 15.796], [6.579, 9.673, 22.714], [1.122, 6.335, 17.223], [7.804, 2.534, 19.011], [3.993, 7.924, 21.61], [6.17, 9.571, 17.144], [2.24, 9.641, 18.999], [9.017, 2.439, 17.472], [6.489, 6.04, 14.509], [5.106, 6.173, 21.324], [2.577, 2.675, 21.127], [0.185, 0.92, 23.14], [2.577, 6.177, 21.128], [6.574, 0.785, 19.089], [7.875, 4.425, 23.088], [7.82, 6.382, 19.005], [1.331, 6.171, 22.715], [5.434, 4.425, 23.138], [-0.144, 9.672, 21.327], [3.797, 7.867, 19.426], [6.58, 6.173, 22.715], [1.33, 2.671, 22.714], [4.693, 0.996, 15.855], [6.58, 2.673, 22.715], [0.185, 4.422, 23.142], [2.626, 4.423, 23.083], [8.728, 7.318, 14.371], [1.167, 2.431, 17.203], [7.827, 2.675, 21.13], [4.996, 7.899, 17.837], [6.117, 2.977, 17.998], [2.627, 7.924, 23.086], [9.243, 7.921, 21.615], [3.994, 4.425, 21.61], [3.662, 9.551, 17.455], [8.619, 4.45, 19.368], [6.117, 5.975, 17.826], [2.181, 6.299, 18.954], [-0.145, 6.172, 21.328], [1.128, 1.389, 12.267], [1.614, 8.0, 14.984], [8.96, 7.935, 19.493], [-0.146, 2.672, 21.33], [5.008, 0.994, 17.881], [3.799, 4.514, 19.416], [1.274, 10.049, 17.094], [0.187, 7.921, 23.139], [1.332, 9.67, 22.714], [9.243, 4.421, 21.616], [6.483, 8.023, 19.146], [7.876, 7.924, 23.089], [7.876, 0.922, 23.087], [3.724, 0.887, 19.45], [7.797, 9.618, 18.889], [3.994, 0.925, 21.612], [-0.242, 0.827, 17.736], [5.105, 9.674, 21.324], [9.05, 0.869, 19.5], [7.827, 6.176, 21.13], [3.64, 6.331, 17.219], [4.496, 3.97, 15.713], [5.98, 8.019, 12.433], [2.112, 1.159, 14.93], [3.606, 2.639, 17.628], [2.258, 6.238, 15.739], [4.926, 4.993, 14.284], [10.253, 3.448, 13.094], [-0.173, 4.431, 17.178], [9.919, 9.961, 14.25], [3.61, 7.91, 12.962], [4.393, 8.917, 14.889], [10.391, 8.22, 14.184], [8.681, 0.712, 12.265], [5.791, 10.077, 15.335], [8.671, 6.215, 17.177], [3.502, 6.15, 14.273], [8.065, 5.997, 15.526], [7.392, 6.985, 13.116], [5.056, 4.032, 12.759], [1.682, 4.434, 15.468]]}, "notes_on_the_results": {"known_limit": "Where our DFT code holds a lanthanide's 4f shell in the core, it uses pslibrary's PAW files with an added f projector. That projector was set by agreement with VASP, so a repeat in VASP isn't wholly independent. "}, "run_times": ["melt and quench of 2 cells with the learned potential PET-MAD, 64 runs (164 atoms): 2,640 to 5,559 s each on 4 vCPUs (AMD EPYC, Intel Xeon).", "r²SCAN relaxation in our DFT code, 128 runs (164 atoms): 117 to 1,167 s each on 16 vCPUs (AMD EPYC, Intel Xeon).", "HSE06 single point in our DFT code, 4 runs (164 atoms): 481 to 775 s each on 16 vCPUs (AMD EPYC, Intel Xeon)."]}